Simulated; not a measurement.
{"formula": "ZrRu4Sn3", "space_group": "I4/mmm", "property": "optical response and colour of a metal", "method": {"name": "r²SCAN", "program": "dft", "known_error": "In our tests on 21 metals, its reflectance near 633 nm missed the measured one by 4 percentage points in the median, but by 19 to 28 in copper, TiN and AuAl₂, and in an earlier test by 38 in VN."}, "notes": ["The spectrum is that of independent particles, without local fields or spin–orbit coupling. The free electrons' damping isn't calculated, but taken as 0.1 eV. The transitions between bands are smeared by 0.1 eV, and their lifetimes, which would smooth peaks and dips, are left out.", "A reflectance is a flat surface's at normal incidence, and the colour is that of its mirror reflection in daylight. They and ε are means over polarisations. The film is free-standing and has that mean ε, and the sunlight is AM1.5G. The sphere is far smaller than the wavelength, and a value for a range is a mean over photon energy.", "The lowest plasmon is taken as the first energy at which ε₁ rises through zero with an ε₂ under 2, or under 5 if that zero is sharp. The strongest peak of energy loss can lie far higher. Over 8 eV ε₁ often grazes zero, so the plasmon can be many eV wide, and another zero could have counted. Its energy hasn't been tested against measurement."], "structure": {"cell": {"a": 4.538, "c": 12.838}, "sites": [["Zr", "2a", 0, 0, 0], ["Ru", "8g", 0, 0.5, 0.1272], ["Sn", "2b", 0, 0, 0.5], ["Sn", "4e", 0, 0, 0.2483]], "relaxed_in": "r²SCAN", "starting_structure": "a calculated one from the Alexandria database"}, "values": {"unscreened_plasma_energy_of_free_electrons_eV": 2.44, "least_unscreened_plasma_energy_over_polarisations_eV": 1.9, "polarisation_of_plasmon_and_onset": "across c", "lowest_plasmon_eV": 18.99, "interband_onset_eV": null, "reflectance_percent": {"450 nm": 48, "550 nm": 49, "633 nm": 47, "650 nm": 47}, "permittivity_at_633_nm": {"ε1": 13, "ε2": 17}, "interband_ε2": {"0.5 eV": 32, "0.75 eV": 23, "1 eV": 16, "1.25 eV": 14, "1.5 eV": 17, "2 eV": 17, "3 eV": 18, "5 eV": 12}, "colour_CIELAB": {"L*": 75, "a*": -2, "b*": 0, "C*": 2}, "sunlight_absorbed_by_an_opaque_piece_percent": 52, "daylight_through_a_10_nm_film_percent": 22, "width_of_hyperbolic_range_eV": 0.0, "absorption_of_a_small_sphere_in_water_um2_per_um3": {"400 to 700 nm": 8.9, "700 to 1350 nm": 3.8}, "mean_interband_ε2_from_800_to_2500_nm": 19}, "ground_state": {"method": "r²SCAN", "program": "dft", "energy_above_hull_meV_per_atom": 34, "magnetic_order": "none"}, "notes_on_the_results": {"notes": ["The free electrons' plasma energy is 2.44 eV (2.7 across c and 1.9 along c). The plasmon is given for light polarised across c, where the crystal conducts best. That polarisation's ε₁ first rises through zero at 0.43 eV, but with an ε₂ of 34 that is too damped to count as a plasmon. The lowest zero that is sharp, or has little loss, is the plasmon at 18.99 eV.", "Up to 8 eV, the mean ε₂ of the transitions between bands has a local peak of 20 at 2.3 eV. For light polarised across c, the ε₂ of the transitions between bands is already over 1 at 0.3 eV, the lowest energy that is looked at, so no onset is given. A clear window, in which it stays under 1 just above the plasmon, is looked for only where the plasmon lies under 5 eV.", "At 633 nm, depending on the polarisation, it reflects 46% across c and 48% along c, a contrast of 3 points by the unrounded values.", "The absorption of a small sphere of it in water has no strong, clear peak between 0.5 and 5 eV, but rises to 43 μm² per μm³ by 5 eV. The sphere's plasmon needs ε₁ near −3.5 and a small ε₂.", "From 5.50 eV to 6.12 eV, ε₁ is negative for one polarisation and positive for another, and that is the widest of several such stretches. But to count as hyperbolic it has to be larger in size than ε₂ in both, and no such range is 0.05 eV wide. Within that stretch it comes nearest at 5.79 eV, where ε is 1.4 + 12i across c and −1.4 + 12i along c."]}, "run_times": {"this_property": ["r²SCAN single point with independent-particle optics (8 atoms, 512 k-points, 125 bands, k·p interpolation between the k-points): 1.9 min on 4 vCPUs (AMD EPYC)."]}}